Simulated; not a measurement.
{"formula": "Ba2SbO2SI", "space_group": "P2_1/m", "property": "band gap", "method": {"name": "HSE06, without phonons or spin–orbit coupling, but for the values that name the coupling", "program": "dft", "known_error": "In our tests on 150 semiconductors to which it gave 1 to 4 eV, HSE06 missed the measured gap by 0.3 eV on average, and was up to about 1 eV too narrow in ionic ones."}, "notes": ["HSE06's band edges were sought on its k-mesh, at points where the ground state's bands lie at or near their edges, and where its own levels pointed to a narrower gap. So a place that symmetry doesn't fix is usually taken from those bands, and is only rough.", "The change that spin–orbit coupling makes to the gap is from HSE06 made self-consistent with it.", "Coordinates of k are in the reciprocal axes of the conventional cell."], "values": {"band_gap_eV": 3.48, "gap_type": "indirect", "valence_top_at": "zone-boundary point k = (0, 0, 0.5)", "conduction_bottom_at": "Γ", "least_direct_gap_eV": 3.68, "least_direct_gap_at": "near k = (0.21, 0, −0.11)", "band_gap_with_spin_orbit_eV": 3.44, "least_direct_gap_with_spin_orbit_eV": 3.61}, "structure": {"cell": {"a": 7.739, "b": 6.052, "c": 8.004, "beta": 92.65}, "sites": [["Ba", "2e", 0.0814, 0.25, 0.3423], ["Ba", "2e", 0.3342, 0.25, 0.8215], ["Sb", "2e", 0.6367, 0.25, 0.4666], ["O", "4f", 0.2041, 0.5121, 0.5838], ["S", "2e", 0.4716, 0.25, 0.2012], ["I", "2e", 0.8656, 0.25, 0.8992]], "relaxed_in": "r²SCAN+rVV10", "starting_structure": "a calculated one from the Open Quantum Materials Database"}, "ground_state": {"method": "r²SCAN+rVV10", "program": "dft", "energy_above_hull_meV_per_atom": 0, "band_gap_eV": 2.89, "band_gap_with_spin_orbit_eV": 2.86, "magnetic_order": "none"}, "run_times": {"this_property": ["HSE06 single point with band energies, 2 runs (14 atoms): 12 s (12 k-points, bands at 2 k-points) and 22 s (36 k-points, bands at 8 k-points) on 16 vCPUs (AMD EPYC).", "HSE06+SOC single point with band energies (14 atoms, 12 k-points, bands at 2 k-points): 69 s on 32 vCPUs (Intel Xeon).", "Together these used 46 vCPU-minutes."]}}